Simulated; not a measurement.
{"formula": "MgPdAuIn", "space_group": "F-43m", "property": "plasma frequency and Fermi velocity", "method": {"name": "r²SCAN", "program": "The DFT code and BoltzTraP2 26.3.1", "known_error": "In our tests on 28 metals, its plasma frequencies missed the measured ones by 13% in the median and were mostly too high, most of all in the magnets Fe and FeSn, at 1.7 and 2.6 times the measured."}, "notes": ["BoltzTraP2 interpolated the bands from 104 irreducible k-points. The sums over the Fermi surface are at 300 K, without spin–orbit coupling. The plasma frequency is Drude's, unscreened. All electrons are taken to have one mean free path λ, which isn't calculated. Correlations that make electrons heavier are left out."], "values": {"plasma_frequency_eV": 8.07, "rms_fermi_velocity_1e5_m_per_s": 12.5, "resistivity_times_mean_free_path_1e-16_ohm_m2": 9.47}, "structure": {"cell": {"a": 6.541}, "sites": [["Mg", "4a", 0, 0, 0], ["Pd", "4c", 0.25, 0.25, 0.25], ["Au", "4d", 0.75, 0.75, 0.75], ["In", "4b", 0.5, 0.5, 0.5]], "relaxed_in": "r²SCAN", "starting_structure": "a calculated one from the Alexandria database"}, "ground_state": {"method": "r²SCAN", "program": "dft", "energy_above_hull_meV_per_atom": 30, "magnetic_order": "none"}, "notes_on_the_results": {"notes": ["On their own k-mesh, these sums have 0.28 states per eV and atom at the Fermi level."]}, "run_times": {"this_property": ["r²SCAN single point with band energies, 3 runs (4 atoms, 9×9×9 k-mesh): from 9 s (bands at 45 k-points) to 22 s (bands at 320 k-points) on 4 vCPUs, summing to 42 s.", "BoltzTraP2, band interpolation and Boltzmann transport, 2 runs (4 atoms, 3 bands): 6 s (104 irreducible k-points) and 7 s (45 irreducible k-points) on 4 vCPUs (Intel Xeon).", "Together these used 3.7 vCPU-minutes."]}}